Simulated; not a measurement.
{"formula": "MnIr3", "space_group": "Cmmm", "property": "Mössbauer parameters", "of": {"nucleus": "193Ir"}, "method": {"name": "r²SCAN", "program": "dft", "known_error": "These runs use the DFT code's usual PAW data, as the ground state did."}, "notes": ["The hyperfine field rests on the calculated magnetic order, leaves out its orbital and dipolar parts, which can be as large, and isn't given as a value. It has hardly been tested at this nucleus, and may be several times off.", "Spin–orbit coupling is left out, which can move the gradients at and beside Ir. In our tests it moved some heavy elements' by next to nothing, and Bi's in Bi₂Se₃ by over half.", "The gradients are those of the magnetic state, whose order, uneven filling of the orbitals or slight distortion can give a site a gradient or an asymmetry that the structure's symmetry forbids.", "Where the asymmetry is near 1, the signs and Vzz's axis say little.", "A range runs over a site's atoms, which the magnetic state makes differ.", "The line was fitted to shifts from −2.26 to +0.26 mm/s, so one outside that range may be further off.", "The remaining notes are on the crystal's structure and ground state.", "A non-collinear magnetic order, of which none was calculated, may be lower.", "r²SCAN can give a metal moments that are too large, or that the real one lacks, and can choose the wrong order."], "caution": "Some of these results are doubtful; see the notes after them.", "structure": {"cell": {"a": 5.42, "b": 7.609, "c": 2.719}, "sites": [["Mn", "2a", 0, 0, 0], ["Ir", "2b", 0.5, 0, 0], ["Ir", "4f", 0.25, 0.25, 0.5]], "relaxed_in": "r²SCAN", "starting_structure": "a calculated one from the Alexandria database"}, "values": {"sites": {"Ir1": {"isomer_shift_mm_per_s": 0.33, "quadrupole_splitting_mm_per_s": 0.85, "Vzz_1e21_V_per_m2": 4.96, "asymmetry": 0.83, "Vzz_axis": "along c (towards a neighbouring Ir)", "contact_hyperfine_field_T": null}, "Ir2": {"isomer_shift_mm_per_s": {"from": 0.36, "to": 0.37}, "quadrupole_splitting_mm_per_s": {"from": -0.58, "to": 0.84}, "Vzz_1e21_V_per_m2": {"from": -3.3, "to": 5.06}, "asymmetry": {"from": 0.71, "to": 0.92}, "contact_hyperfine_field_T": null}}, "mean_isomer_shift_mm_per_s": 0.35}, "ground_state": {"method": "r²SCAN", "program": "dft", "energy_above_hull_meV_per_atom": 10, "magnetic_order": "antiferromagnetic"}, "notes_on_the_results": {"notes": ["The parameters are for atoms at rest. Velocities are for the γ ray of 73 keV. The splitting has the sign of eQVzz, for the ground level's tabulated quadrupole moment Q of +751 mb (Stone, IAEA, INDC(NDS)-0833, 2021). A site's number counts its element's sites in the structure's order.", "At Ir1, a coarser mesh of k-points changes the quadrupole splitting by 0.06 mm/s.", "At Ir1 the calculation gives a contact hyperfine field of size 28.8 T.", "At Ir2, a coarser mesh of k-points changes the quadrupole splitting by 0.04 mm/s.", "At Ir2 the calculation gives a contact hyperfine field of zero.", "By Löwdin's projections in the DFT code, Ir1's d orbitals hold 7.90 electrons, and dxy + dx²−y² − (dxz + dyz)/2 − dz² is +0.13, with z along the axis of Vzz; Ir2's d orbitals hold 7.99 electrons, and dxy + dx²−y² − (dxz + dyz)/2 − dz² is −0.17, with z along the axis of Vzz. These counts move charge from anions to cations, so they compare only between sites with like neighbours, and to about 0.03 electron. A positive imbalance makes Vzz more positive, but uneven p orbitals, which aren't counted, often outweigh it.", "The isomer shift is against Ir metal, from the density at the nucleus by a straight line that is fitted to the measured shifts of 7 sites. So few sites make the known error itself unsure, and five of them are complex ions, which we calculated in salts of our own choice.", "The remaining notes are on the crystal's structure and ground state.", "In its magnetic order, a distortion shifts atoms by up to 0.02 Å, which is averaged out in the structure that is given."]}, "run_times": {"this_property": ["r²SCAN single point with electric field gradients (16 atoms, 864 k-points, spin-polarised): 5.2 min on 16 vCPUs (Intel Xeon).", "r²SCAN single point with electric field gradients on a coarser k-mesh as a check (16 atoms, 540 k-points, spin-polarised): 2.1 min on 16 vCPUs (Intel Xeon).", "r²SCAN single point (16 atoms, 1,152 k-points, spin-polarised): 1.7 min on 16 vCPUs (AMD EPYC).", "Together these used 2.4 vCPU-hours."]}}